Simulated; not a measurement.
{"material": "amorphous SiO₂/largely crystalline HfO₂ with an oxide layer of 75% Eu and 25% Ga", "family": "dipole layers between amorphous silica and largely crystalline hafnia", "design": {"dopant": "Ga", "codopant": "Eu", "share": 75}, "added_cations_1e14_per_cm2": {"Eu": 5.44, "Ga": 1.81}, "method": "Learned potentials made this structure. NEP89 quenched the two films, and PET-MAD relaxed them, and then, with every mass set to 25 u, melted the middle of the stack at 5000 K, held it at 3200 K for 4.5 ps, cooled it to 1400 K in 9 ps and then to 100 K, and relaxed it. r²SCAN in VASP at 420 eV (PAW, Γ point, dipole correction) then relaxed it for up to 12 steps, towards 0.12 eV/Å. Atoms tagged 0 stayed where the potentials put them, and those tagged 2 moved as one body. A threshold shift is the vacuum step of a blank, which is the same stack with a layer of HfO₂, less this stack's. The learned potential is poor for open 4f shells, so it melted Y in place of Eu, and only the DFT relaxation tells the two apart. There Eu is trivalent, with its 4f electrons held in the core, so their levels are left out of the gap. Our DFT code has no PAW file of Eu, Gd or Yb with 4f in the core, so VASP calculated these cells. The undoped ones are our DFT code's.", "check_against_measurements": "This method missed its check: for six elements, differences between mean shifts were 0.32 V off, where 0.25 was allowed and predicting no change gives 0.44. That supports a large change's direction, and not its size. The other quantities are unchecked. No measured shift was compared for Eu. No measured shift was compared for Ga.", "limits": "There is no silicon channel, gate metal or fixed charge, and the layer was put at the interface by hand. The potentials have no explicit long-range electrostatics. PET-MAD's energies favour large dipoles more than r²SCAN's do, so it probably exaggerates differences between layers. The slab's free faces can set its gap. The melt's height is fixed by an assumed volume for each oxide, which the added thickness mostly repeats.", "note": "This is one small glass. Its step scatters from glass to glass by 0.6 to 1.2 V, depending on the layer, so only the mean of many is a prediction. A state's shares are of its weight inside VASP's PAW spheres, and another division would give other shares.", "zero_of_the_shifts": "The blank only adds HfO₂ to HfO₂, which should shift nothing, yet its vacuum step lies 0.26 ± 0.05 V from that of the stack with no layer, for an unknown cause. So the zero of these shifts is unsure by about that much, and those from the blank were mostly more negative than the measured ones.", "threshold_shift_of_all_cells_V": {"mean": -0.338, "standard_error": 0.074, "cells": 128, "mean_from_the_stack_with_no_layer": -0.073}, "r2SCAN": {"vacuum_step_hafnia_less_silica_eV": -1.528, "slab_gap_eV": 4.485, "highest_filled_state_shares": {"Si": 0.0, "O": 0.95, "Hf": 0.05, "Eu": 0.0, "Ga": 0.0}, "lowest_empty_state_shares": {"Si": 0.01, "O": 0.22, "Hf": 0.41, "Eu": 0.28, "Ga": 0.09}, "threshold_shift_V": -0.313, "largest_force_left_eV_per_angstrom": 0.071, "dopants": {"Eu": {"effective_coordination_number": 5.51, "oxygen_bond_angstrom": 2.324, "share_of_its_oxygens_on_Si": 0.43, "share_of_its_oxygens_on_Hf": 0.57}, "Ga": {"effective_coordination_number": 3.84, "oxygen_bond_angstrom": 1.846, "share_of_its_oxygens_on_Si": 0.5, "share_of_its_oxygens_on_Hf": 0.38}}, "Si_O_Si_bridges": 41, "oxygens_on_one_Si": 14, "O_O_bonds": 0}, "structure_from_the_learned_potentials": {"cell_angstrom": [10.5, 10.5, 29.0], "elements": "Si O O O O Si Si O O O Si O Si O O Si Si O Si Si O O O O O O O Si O O Si O O O O O O O Si O Si Si O O Si O Si O O O O Si O O O O Si O O O Si O O Si O O Si O O Si Si Si O O O O Hf O O Hf Hf O O O O O Hf O O O O O Hf O O O Hf O O O O O O Hf O O Hf Hf Hf O O O O O Hf O O Hf Hf Hf O O Hf O O Hf O O O O Hf Hf O O Hf O Hf O Hf Hf O Hf Hf O O O Eu Ga O O Eu O O Eu Eu Eu Ga Eu O O O O O O", "tags": "11111010010010001101010101001101001111001001101010010010000111100101101111211121121112111212112221221111212212122111111222222121212211222212222211111111111111111111", "positions_angstrom": [[7.48, 3.726, 12.219], [2.134, 1.701, 14.941], [2.704, 8.487, 10.89], [9.598, 1.447, 10.857], [6.534, 4.983, 12.466], [1.683, 9.349, 5.934], [9.133, 6.899, 9.659], [3.358, 4.165, 8.53], [4.925, 0.256, 5.691], [8.293, 8.09, 10.296], [9.61, 0.079, 6.118], [5.833, 0.377, 8.158], [3.438, 1.98, 11.467], [0.012, 7.313, 8.81], [5.95, 8.423, 5.362], [5.747, 9.278, 8.428], [8.141, 1.814, 10.042], [2.237, 3.012, 11.802], [7.364, 8.308, 6.206], [5.7, 1.945, 13.659], [2.105, 6.207, 7.777], [0.789, 5.084, 12.731], [8.967, 1.576, 5.94], [8.965, 4.104, 12.752], [4.511, 8.769, 7.483], [5.317, 8.789, 9.938], [7.072, 8.589, 7.789], [4.584, 9.181, 5.888], [7.214, 0.567, 10.406], [3.077, 0.425, 11.743], [1.116, 0.447, 8.239], [10.276, 2.222, 16.098], [8.209, 4.13, 6.63], [3.106, 8.949, 5.211], [0.391, 10.237, 15.462], [3.295, 5.387, 12.351], [4.676, 2.262, 12.449], [8.914, 9.98, 12.631], [8.014, 2.541, 6.862], [8.266, 6.064, 8.531], [0.602, 1.283, 14.955], [0.682, 6.831, 7.405], [0.907, 7.991, 6.327], [0.748, 9.948, 12.115], [6.874, 9.924, 14.776], [1.533, 2.036, 8.224], [9.971, 0.601, 12.201], [8.243, 2.182, 8.434], [1.66, 5.097, 10.272], [2.145, 10.183, 7.246], [6.48, 2.259, 6.454], [2.006, 9.929, 11.089], [10.131, 0.107, 7.676], [10.202, 5.732, 6.749], [5.322, 2.695, 15.051], [7.892, 6.78, 6.037], [8.597, 5.654, 6.981], [3.987, 2.076, 7.264], [8.492, 9.428, 5.798], [9.553, 6.01, 10.979], [2.012, 4.62, 11.804], [3.852, 6.501, 9.7], [7.586, 3.205, 10.689], [5.31, 1.259, 6.895], [0.48, 10.253, 5.24], [3.682, 2.021, 9.868], [3.064, 2.584, 8.462], [1.361, 10.398, 9.711], [4.777, 7.631, 12.125], [2.675, 5.5, 9.097], [4.158, 7.78, 10.618], [9.749, 5.474, 12.492], [0.226, 7.815, 19.36], [5.107, 2.74, 17.898], [1.881, 9.254, 21.976], [5.491, 8.158, 18.546], [6.974, 9.466, 18.148], [2.39, 7.806, 17.634], [8.879, 9.254, 21.974], [3.634, 9.204, 18.602], [1.811, 6.665, 19.628], [3.631, 8.928, 23.788], [3.632, 5.323, 20.121], [9.355, 5.326, 17.836], [8.663, 0.391, 17.846], [1.876, 1.282, 21.774], [0.379, 3.816, 17.533], [3.714, 4.226, 16.393], [2.049, 10.485, 18.045], [5.38, 4.003, 21.974], [7.172, 5.802, 20.1], [8.881, 4.006, 21.977], [5.315, 6.539, 19.685], [8.124, 0.414, 15.016], [3.63, 1.235, 23.728], [0.129, 6.487, 23.739], [3.632, 10.367, 22.258], [7.627, 3.069, 16.735], [7.13, 6.486, 23.734], [1.881, 4.006, 21.972], [0.118, 0.221, 20.071], [7.065, 10.473, 20.021], [3.517, 0.056, 20.153], [5.398, 1.548, 19.628], [0.133, 3.676, 23.787], [3.491, 7.813, 20.022], [5.38, 7.782, 23.364], [0.129, 10.369, 22.259], [5.983, 4.118, 16.518], [7.129, 3.676, 23.789], [0.184, 5.391, 20.199], [0.129, 8.93, 23.787], [8.878, 1.282, 21.777], [3.59, 2.569, 19.93], [3.594, 4.047, 18.511], [2.107, 2.633, 17.865], [1.851, 5.206, 18.116], [8.781, 1.455, 19.691], [9.049, 6.479, 19.554], [8.879, 7.782, 23.365], [8.881, 6.533, 21.78], [3.631, 6.486, 23.736], [5.379, 2.53, 23.364], [5.378, 1.281, 21.778], [0.13, 1.236, 23.73], [1.837, 1.329, 19.582], [7.128, 8.927, 23.788], [7.051, 8.64, 13.784], [5.378, 6.529, 21.78], [6.485, 9.348, 16.219], [8.88, 2.531, 23.363], [1.879, 7.783, 23.368], [7.143, 2.531, 19.73], [5.277, 5.32, 18.095], [0.13, 5.121, 22.265], [5.381, 9.252, 21.972], [3.631, 5.12, 22.263], [7.131, 1.235, 23.735], [9.224, 5.995, 15.868], [7.13, 5.118, 22.262], [1.879, 6.533, 21.783], [1.88, 2.531, 23.36], [7.131, 10.369, 22.261], [3.63, 3.677, 23.788], [0.447, 4.991, 15.799], [9.304, 6.533, 13.692], [6.271, 6.562, 13.843], [3.323, 6.957, 13.26], [9.929, 7.791, 16.078], [7.14, 2.426, 13.157], [0.106, 9.266, 17.685], [10.306, 2.633, 19.08], [7.182, 5.605, 15.641], [7.15, 9.309, 11.534], [3.655, 1.817, 16.333], [10.405, 8.615, 14.015], [8.508, 1.572, 16.332], [2.486, 6.203, 16.021], [5.074, 0.187, 18.071], [5.698, 0.336, 14.006], [10.432, 1.501, 13.471], [4.321, 6.594, 14.781], [1.828, 7.556, 14.106], [8.331, 8.073, 18.476]]}, "structure_after_r2SCAN": {"cell_angstrom": [10.5, 10.5, 29.0], "elements": "Si O O O O Si Si O O O Si O Si O O Si Si O Si Si O O O O O O O Si O O Si O O O O O O O Si O Si Si O O Si O Si O O O O Si O O O O Si O O O Si O O Si O O Si O O Si Si Si O O O O Hf O O Hf Hf O O O O O Hf O O O O O Hf O O O Hf O O O O O O Hf O O Hf Hf Hf O O O O O Hf O O Hf Hf Hf O O Hf O O Hf O O O O Hf Hf O O Hf O Hf O Hf Hf O Hf Hf O O O Eu Ga O O Eu O O Eu Eu Eu Ga Eu O O O O O O", "tags": "11111010010010001101010101001101001111001001101010010010000111100101101111211121121112111212112221221111212212122111111222222121212211222212222211111111111111111111", "positions_angstrom": [[7.382, 3.616, 12.171], [1.987, 1.543, 14.858], [2.631, 8.464, 10.884], [9.539, 1.448, 10.81], [6.433, 4.864, 12.422], [1.683, 9.349, 5.934], [9.134, 6.885, 9.658], [3.358, 4.165, 8.53], [4.925, 0.256, 5.691], [8.295, 8.061, 10.325], [9.61, 0.079, 6.118], [5.833, 0.377, 8.158], [3.382, 1.942, 11.454], [0.012, 7.313, 8.81], [5.95, 8.423, 5.362], [5.747, 9.278, 8.428], [8.082, 1.762, 10.002], [2.206, 2.999, 11.784], [7.364, 8.308, 6.206], [5.645, 1.789, 13.604], [2.105, 6.207, 7.777], [0.716, 5.003, 12.715], [8.967, 1.576, 5.94], [8.901, 3.96, 12.615], [4.511, 8.769, 7.483], [5.251, 8.786, 9.914], [7.072, 8.589, 7.789], [4.584, 9.181, 5.888], [7.182, 0.486, 10.325], [2.981, 0.401, 11.76], [1.116, 0.447, 8.239], [10.128, 2.112, 16.073], [8.209, 4.13, 6.63], [3.106, 8.949, 5.211], [0.183, 10.144, 15.397], [3.233, 5.389, 12.367], [4.636, 2.199, 12.417], [8.794, 10.01, 12.582], [8.014, 2.541, 6.862], [8.266, 6.064, 8.531], [0.443, 1.187, 14.913], [0.682, 6.831, 7.405], [0.907, 7.991, 6.327], [0.628, 9.919, 12.069], [6.787, 9.799, 14.716], [1.533, 2.036, 8.224], [9.88, 0.596, 12.152], [8.243, 2.182, 8.434], [1.647, 5.099, 10.264], [2.145, 10.183, 7.246], [6.48, 2.259, 6.454], [1.918, 9.903, 11.093], [10.131, 0.107, 7.676], [10.202, 5.732, 6.749], [5.231, 2.415, 15.049], [7.892, 6.78, 6.037], [8.597, 5.654, 6.981], [3.987, 2.076, 7.264], [8.492, 9.428, 5.798], [9.535, 5.95, 10.949], [1.969, 4.603, 11.795], [3.848, 6.495, 9.699], [7.423, 3.101, 10.646], [5.31, 1.259, 6.895], [0.48, 10.253, 5.24], [3.657, 1.985, 9.864], [3.064, 2.584, 8.462], [1.334, 10.389, 9.703], [4.704, 7.663, 12.114], [2.675, 5.5, 9.097], [4.1, 7.791, 10.599], [9.668, 5.347, 12.44], [-0.032, 7.65, 19.314], [4.939, 2.633, 17.859], [1.625, 9.111, 21.838], [5.262, 8.054, 18.484], [6.74, 9.342, 18.058], [2.118, 7.701, 17.585], [8.624, 9.111, 21.836], [3.407, 9.064, 18.53], [1.57, 6.53, 19.518], [3.375, 8.785, 23.65], [3.398, 5.178, 20.003], [9.12, 5.21, 17.754], [8.41, 0.267, 17.77], [1.621, 1.138, 21.636], [0.151, 3.722, 17.504], [3.553, 4.049, 16.288], [1.889, 10.411, 17.923], [5.124, 3.859, 21.836], [6.917, 5.669, 19.978], [8.625, 3.863, 21.839], [5.071, 6.402, 19.563], [7.99, 0.32, 14.984], [3.374, 1.092, 23.59], [-0.127, 6.344, 23.601], [3.376, 10.224, 22.12], [7.481, 2.994, 16.7], [6.874, 6.343, 23.596], [1.625, 3.862, 21.834], [-0.115, 0.065, 19.931], [6.809, 10.34, 19.907], [3.27, -0.093, 20.049], [5.176, 1.415, 19.536], [-0.123, 3.533, 23.649], [3.251, 7.664, 19.922], [5.124, 7.638, 23.226], [-0.127, 10.226, 22.12], [5.78, 3.954, 16.456], [6.873, 3.533, 23.651], [-0.06, 5.224, 20.06], [-0.127, 8.786, 23.649], [8.622, 1.139, 21.639], [3.358, 2.417, 19.812], [3.38, 3.91, 18.399], [1.872, 2.541, 17.797], [1.645, 5.084, 18.017], [8.546, 1.32, 19.585], [8.801, 6.344, 19.452], [8.624, 7.639, 23.227], [8.625, 6.39, 21.642], [3.376, 6.342, 23.598], [5.124, 2.387, 23.226], [5.122, 1.138, 21.64], [-0.126, 1.092, 23.592], [1.6, 1.211, 19.463], [6.872, 8.784, 23.65], [7.164, 8.488, 13.823], [5.122, 6.386, 21.642], [6.234, 9.283, 16.124], [8.624, 2.387, 23.225], [1.623, 7.64, 23.23], [6.917, 2.384, 19.658], [5.028, 5.216, 17.97], [-0.125, 4.978, 22.127], [5.125, 9.109, 21.834], [3.375, 4.976, 22.125], [6.875, 1.092, 23.597], [9.007, 5.837, 15.793], [6.875, 4.975, 22.124], [1.623, 6.39, 21.645], [1.624, 2.388, 23.222], [6.876, 10.226, 22.123], [3.374, 3.534, 23.65], [0.203, 4.811, 15.743], [9.129, 6.336, 13.656], [6.129, 6.47, 13.801], [3.186, 7.006, 13.218], [9.704, 7.624, 16.018], [7.078, 2.342, 13.158], [-0.12, 9.149, 17.632], [10.08, 2.476, 19.005], [6.975, 5.444, 15.607], [7.017, 9.258, 11.544], [3.481, 1.531, 16.334], [10.108, 8.528, 13.927], [8.349, 1.492, 16.285], [2.254, 6.072, 15.904], [4.832, 0.064, 17.977], [5.688, 0.139, 13.764], [10.303, 1.485, 13.434], [4.147, 6.61, 14.76], [1.635, 7.528, 14.006], [8.082, 7.955, 18.4]]}, "run_times": ["melt and quench of 2 cells with the learned potential PET-MAD, 64 runs (164 atoms): 2,820 to 4,438 s each on 4 vCPUs (AMD EPYC, Intel Xeon).", "r²SCAN relaxation in VASP, 128 runs (164 atoms): 998 to 4,667 s each on 16 vCPUs (AMD EPYC, Intel Xeon).", "HSE06 single point in VASP, 4 runs (164 atoms): 1,735 to 1,908 s each on 16 vCPUs (AMD EPYC, Intel Xeon)."]}